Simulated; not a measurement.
{"material": "amorphous SiO₂/largely crystalline HfO₂ with an oxide layer of 50% B and 50% In", "family": "dipole layers between amorphous silica and largely crystalline hafnia", "design": {"dopant": "B", "codopant": "In", "share": 50}, "added_cations_1e14_per_cm2": {"B": 3.63, "In": 3.63}, "method": "Learned potentials made this structure. NEP89 quenched the two films, and PET-MAD relaxed them, and then, with every mass set to 25 u, melted the middle of the stack at 5000 K, held it at 3200 K for 4.5 ps, cooled it to 1400 K in 9 ps and then to 100 K, and relaxed it. r²SCAN at 500 eV (PAW, Γ point, dipole correction) then relaxed it for up to 12 steps, towards 0.12 eV/Å. Atoms tagged 0 stayed where the potentials put them, and those tagged 2 moved as one body. The undoped stacks' and crystalline oxides' values were calculated beforehand in the DFT code, with the same PAW files. A threshold shift is the vacuum step of a blank, which is the same stack with a layer of HfO₂, less this stack's.", "check_against_measurements": "This method missed its check: for six elements, differences between mean shifts were 0.32 V off, where 0.25 was allowed and predicting no change gives 0.44. That supports a large change's direction, and not its size. The other quantities are unchecked. No measured shift was compared for B. No measured shift was compared for In.", "limits": "There is no silicon channel, gate metal or fixed charge, and the layer was put at the interface by hand. The potentials have no explicit long-range electrostatics. PET-MAD's energies favour large dipoles more than r²SCAN's do, so it probably exaggerates differences between layers. The slab's free faces can set its gap. The melt's height is fixed by an assumed volume for each oxide, which the added thickness mostly repeats.", "note": "This is one small glass. Its step scatters from glass to glass by 0.6 to 1.2 V, depending on the layer, so only the mean of many is a prediction. A state's shares are as the DFT code divides it among the atoms, and another division would give other shares.", "zero_of_the_shifts": "The blank only adds HfO₂ to HfO₂, which should shift nothing, yet its vacuum step lies 0.26 ± 0.05 V from that of the stack with no layer, for an unknown cause. So the zero of these shifts is unsure by about that much, and those from the blank were mostly more negative than the measured ones. This layer's mean shift is negative from the blank and positive from the stack with no layer, so the calculation doesn't show which way it moves a threshold.", "threshold_shift_of_all_cells_V": {"mean": -0.071, "standard_error": 0.074, "cells": 126, "mean_from_the_stack_with_no_layer": 0.189}, "r2SCAN": {"vacuum_step_hafnia_less_silica_eV": -1.022, "slab_gap_eV": 3.779, "highest_filled_state_shares": {"O": 0.95, "Si": 0.0, "Hf": 0.05, "In": 0.0, "B": 0.0}, "lowest_empty_state_shares": {"O": 0.56, "Si": 0.05, "Hf": 0.07, "In": 0.31, "B": 0.01}, "threshold_shift_V": -0.503, "largest_force_left_eV_per_angstrom": 0.92, "dopants": {"B": {"effective_coordination_number": 2.96, "oxygen_bond_angstrom": 1.372, "share_of_its_oxygens_on_Si": 0.09, "share_of_its_oxygens_on_Hf": 0.73}, "In": {"effective_coordination_number": 4.24, "oxygen_bond_angstrom": 2.089, "share_of_its_oxygens_on_Si": 0.42, "share_of_its_oxygens_on_Hf": 0.63}}, "Si_O_Si_bridges": 43, "oxygens_on_one_Si": 10, "O_O_bonds": 0}, "structure_from_the_learned_potentials": {"cell_angstrom": [10.5, 10.5, 29.0], "elements": "O Si Si O O O Si O O O O Si O Si Si O Si Si O O O Si Si O O O O O O O O O Si O O O Si Si O O O Si O O O O Si O Si O Si O O O O Si O O Si Si O O Si Si O O Si O Si O O O Hf O O Hf O O Hf O O O Hf Hf Hf O O Hf O O Hf O O Hf O O O Hf O O O O O O Hf Hf O O O O O O O O O O O Hf Hf O O O O O O Hf Hf O O Hf O O Hf Hf Hf O O O O Hf O Hf Hf Hf In B B In B O O In O O O O O O In B O O O O", "tags": "11011110011110101111101110110111100101000000001100000110011111001001000012212211222112212211122211111112211121121222122111212212221122222111122111111111111111111111", "positions_angstrom": [[1.618, 2.684, 9.805], [1.548, 7.91, 9.532], [0.545, 3.571, 8.986], [8.914, 7.554, 14.59], [10.011, 4.222, 10.098], [1.124, 2.906, 12.413], [5.104, 2.136, 11.858], [4.433, 6.752, 5.4], [5.133, 9.379, 5.895], [10.048, 0.065, 10.71], [4.853, 5.48, 9.637], [9.344, 7.232, 11.195], [9.485, 0.618, 13.259], [8.955, 9.348, 7.036], [5.02, 9.662, 12.267], [5.259, 4.156, 5.455], [8.646, 6.077, 13.983], [9.933, 9.981, 12.209], [0.453, 8.627, 16.141], [5.647, 1.67, 10.365], [6.021, 3.027, 12.81], [8.358, 6.497, 8.29], [2.28, 9.735, 11.777], [5.2, 4.308, 15.636], [3.682, 2.911, 11.563], [4.256, 7.725, 7.837], [8.546, 6.784, 9.878], [8.956, 6.157, 12.357], [6.817, 6.023, 8.213], [4.937, 0.73, 12.685], [7.154, 5.706, 14.612], [8.747, 3.266, 12.168], [5.865, 0.21, 9.656], [9.848, 2.943, 8.012], [9.446, 10.3, 8.25], [3.478, 9.16, 12.701], [4.066, 5.213, 5.834], [2.185, 2.378, 11.308], [5.896, 3.523, 7.866], [5.955, 1.586, 5.94], [10.474, 4.151, 5.723], [6.244, 3.152, 6.32], [1.408, 8.662, 8.073], [2.59, 8.597, 5.832], [10.284, 9.016, 6.111], [8.441, 7.936, 7.61], [5.959, 5.719, 15.74], [8.573, 1.979, 9.897], [6.064, 0.06, 6.554], [7.864, 3.404, 6.133], [1.165, 8.214, 6.54], [2.559, 4.74, 5.386], [1.379, 4.453, 7.889], [7.418, 10.229, 9.79], [2.299, 0.788, 11.495], [1.242, 4.994, 6.337], [0.971, 6.608, 6.369], [2.476, 6.59, 9.389], [8.597, 3.465, 10.565], [8.872, 0.431, 9.625], [5.076, 9.64, 10.619], [7.238, 4.207, 10.041], [9.262, 3.897, 6.798], [3.867, 6.323, 8.626], [2.316, 9.023, 10.373], [5.434, 0.229, 8.054], [4.122, 8.143, 6.239], [0.328, 7.452, 10.519], [6.134, 4.733, 8.927], [9.126, 5.378, 7.44], [7.634, 10.082, 6.397], [3.843, 5.244, 7.432], [1.994, 1.427, 19.079], [5.565, 7.702, 21.797], [5.564, 10.425, 21.604], [10.057, 2.618, 13.471], [9.065, 7.701, 21.796], [7.317, 5.216, 23.559], [8.963, 5.202, 19.486], [7.286, 4.022, 19.576], [9.067, 10.425, 21.604], [0.314, 2.775, 23.609], [9.065, 3.923, 23.186], [7.397, 2.498, 18.171], [5.494, 10.43, 19.539], [3.814, 5.216, 23.559], [9.063, 2.451, 21.796], [5.295, 10.414, 16.216], [3.814, 8.024, 23.611], [7.314, 2.774, 23.614], [8.943, 10.5, 19.442], [9.427, 8.703, 18.595], [9.104, 6.342, 17.666], [9.066, 9.172, 23.187], [0.315, 8.024, 23.61], [0.316, 10.466, 23.561], [6.753, 8.802, 16.51], [2.311, 5.464, 19.254], [7.289, 6.515, 19.753], [7.702, 3.148, 16.236], [2.615, 6.888, 15.643], [8.756, 1.034, 17.867], [2.129, 10.046, 18.316], [0.314, 5.216, 23.559], [2.066, 3.922, 23.185], [7.57, 7.777, 18.054], [3.819, 5.304, 17.819], [7.113, 9.207, 19.38], [7.315, 10.465, 23.561], [3.817, 1.132, 19.925], [5.366, 3.341, 18.226], [9.067, 5.176, 21.601], [4.29, 9.081, 18.582], [2.066, 10.424, 21.604], [5.566, 5.176, 21.603], [5.566, 2.451, 21.798], [7.271, 1.207, 19.996], [5.566, 3.922, 23.186], [7.314, 6.587, 22.085], [3.746, 8.96, 15.566], [1.948, 1.953, 17.006], [2.25, 7.717, 18.57], [2.066, 2.45, 21.796], [9.6, 4.806, 14.45], [3.815, 2.775, 23.612], [3.815, 1.336, 22.087], [3.706, 3.42, 16.949], [7.316, 8.024, 23.613], [2.064, 5.176, 21.602], [2.065, 9.172, 23.186], [0.225, 1.101, 19.927], [3.978, 6.178, 20.059], [0.314, 6.586, 22.085], [5.566, 9.172, 23.187], [0.314, 1.336, 22.086], [2.064, 7.702, 21.794], [3.815, 10.466, 23.562], [6.41, 6.052, 17.316], [6.685, 0.419, 14.924], [0.366, 7.596, 17.734], [9.01, 8.656, 12.0], [7.314, 1.336, 22.087], [3.814, 6.587, 22.085], [5.57, 5.163, 19.135], [7.49, 9.002, 14.485], [1.248, 1.825, 15.822], [2.91, 8.946, 18.525], [6.234, 2.618, 14.791], [3.812, 7.547, 15.533], [0.348, 6.153, 19.787], [5.98, 0.814, 17.816], [9.664, 4.26, 16.455], [0.945, 9.432, 12.73], [4.504, 1.75, 15.846], [1.13, 5.697, 17.097], [1.569, 0.973, 14.81], [6.111, 8.79, 13.002], [9.434, 3.643, 18.367], [1.774, 9.485, 14.964], [2.153, 5.636, 16.116], [0.16, 2.639, 15.505], [2.422, 3.473, 18.937], [5.002, 6.969, 15.321], [2.502, 4.442, 15.649]]}, "structure_after_r2SCAN": {"cell_angstrom": [10.5, 10.5, 29.0], "elements": "O Si Si O O O Si O O O O Si O Si Si O Si Si O O O Si Si O O O O O O O O O Si O O O Si Si O O O Si O O O O Si O Si O Si O O O O Si O O Si Si O O Si Si O O Si O Si O O O Hf O O Hf O O Hf O O O Hf Hf Hf O O Hf O O Hf O O Hf O O O Hf O O O O O O Hf Hf O O O O O O O O O O O Hf Hf O O O O O O Hf Hf O O Hf O O Hf Hf Hf O O O O Hf O Hf Hf Hf In B B In B O O In O O O O O O In B O O O O", "tags": "11011110011110101111101110110111100101000000001100000110011111001001000012212211222112212211122211111112211121121222122111212212221122222111122111111111111111111111", "positions_angstrom": [[1.615, 2.689, 9.791], [1.595, 7.906, 9.488], [0.545, 3.571, 8.986], [9.183, 7.418, 14.566], [10.008, 4.224, 10.092], [1.015, 2.756, 12.376], [5.045, 2.086, 11.744], [4.433, 6.752, 5.4], [5.133, 9.379, 5.895], [10.051, 0.036, 10.676], [4.858, 5.488, 9.634], [9.432, 7.244, 11.13], [9.555, 0.575, 13.238], [8.955, 9.348, 7.036], [5.058, 9.585, 12.148], [5.259, 4.156, 5.455], [9.113, 5.973, 13.868], [9.99, 9.97, 12.176], [1.051, 8.313, 15.766], [5.534, 1.642, 10.245], [6.058, 2.988, 12.563], [8.358, 6.497, 8.29], [2.31, 9.732, 11.658], [5.725, 4.151, 15.304], [3.628, 2.893, 11.574], [4.256, 7.725, 7.837], [8.56, 6.79, 9.876], [9.314, 6.124, 12.256], [6.817, 6.023, 8.213], [4.963, 0.661, 12.565], [7.633, 5.439, 14.25], [8.757, 3.261, 12.189], [5.85, 0.178, 9.624], [9.848, 2.943, 8.012], [9.446, 10.3, 8.25], [3.502, 9.137, 12.619], [4.066, 5.213, 5.834], [2.129, 2.359, 11.308], [5.896, 3.523, 7.866], [5.955, 1.586, 5.94], [10.474, 4.151, 5.723], [6.244, 3.152, 6.32], [1.408, 8.662, 8.073], [2.59, 8.597, 5.832], [10.284, 9.016, 6.111], [8.441, 7.936, 7.61], [6.492, 5.551, 15.39], [8.578, 1.982, 9.905], [6.064, 0.06, 6.554], [7.864, 3.404, 6.133], [1.165, 8.214, 6.54], [2.559, 4.74, 5.386], [1.379, 4.453, 7.889], [7.412, 10.246, 9.799], [2.311, 0.763, 11.342], [1.242, 4.994, 6.337], [0.971, 6.608, 6.369], [2.46, 6.548, 9.365], [8.604, 3.466, 10.588], [8.866, 0.437, 9.622], [5.068, 9.571, 10.515], [7.255, 4.21, 10.028], [9.262, 3.897, 6.798], [3.867, 6.323, 8.626], [2.456, 8.962, 10.295], [5.434, 0.229, 8.054], [4.122, 8.143, 6.239], [0.362, 7.53, 10.452], [6.134, 4.733, 8.927], [9.126, 5.378, 7.44], [7.634, 10.082, 6.397], [3.843, 5.244, 7.432], [2.62, 1.354, 18.725], [6.213, 7.643, 21.342], [6.212, 10.366, 21.148], [9.99, 2.568, 13.574], [9.713, 7.642, 21.34], [7.965, 5.156, 23.103], [9.563, 5.098, 19.049], [7.939, 3.908, 19.048], [9.715, 10.366, 21.148], [0.962, 2.716, 23.153], [9.713, 3.863, 22.73], [8.072, 2.387, 17.561], [6.189, 10.424, 19.091], [4.462, 5.157, 23.103], [9.711, 2.392, 21.34], [5.729, 10.274, 15.925], [4.462, 7.965, 23.155], [7.962, 2.715, 23.158], [9.561, 10.442, 19.005], [10.011, 8.679, 18.143], [9.782, 6.256, 17.307], [9.714, 9.112, 22.732], [0.964, 7.965, 23.154], [0.964, 10.407, 23.105], [7.206, 8.715, 16.196], [2.987, 5.42, 18.844], [7.93, 6.423, 19.325], [8.34, 2.784, 15.497], [3.259, 6.71, 15.083], [9.418, 0.938, 17.398], [2.673, 9.979, 17.882], [0.962, 5.157, 23.103], [2.714, 3.862, 22.729], [8.187, 7.701, 17.605], [4.454, 5.233, 17.393], [7.718, 9.119, 18.946], [7.963, 10.405, 23.105], [4.476, 1.068, 19.48], [5.979, 3.23, 17.813], [9.715, 5.116, 21.145], [4.9, 9.181, 18.016], [2.714, 10.365, 21.148], [6.214, 5.117, 21.147], [6.214, 2.392, 21.342], [7.914, 1.162, 19.523], [6.214, 3.863, 22.73], [7.962, 6.528, 21.629], [4.307, 8.806, 15.202], [2.502, 1.908, 16.715], [2.955, 7.677, 18.14], [2.714, 2.391, 21.34], [10.162, 4.787, 14.277], [4.463, 2.716, 23.156], [4.463, 1.276, 21.631], [4.282, 3.304, 16.616], [7.964, 7.964, 23.157], [2.712, 5.116, 21.146], [2.713, 9.112, 22.73], [0.826, 1.053, 19.502], [4.651, 6.151, 19.61], [0.962, 6.527, 21.629], [6.214, 9.113, 22.732], [0.962, 1.277, 21.63], [2.713, 7.643, 21.338], [4.463, 10.406, 23.106], [7.039, 5.914, 16.919], [6.995, 0.202, 14.492], [0.986, 7.533, 17.476], [9.032, 8.635, 11.996], [7.962, 1.277, 21.631], [4.462, 6.528, 21.629], [6.219, 5.037, 18.726], [7.727, 8.768, 14.101], [1.808, 1.671, 15.53], [3.525, 8.933, 18.051], [6.616, 2.383, 14.371], [4.422, 7.424, 15.095], [1.0, 6.119, 19.35], [6.677, 0.753, 17.35], [10.745, 4.277, 16.162], [0.995, 9.395, 12.599], [4.967, 1.616, 15.581], [1.868, 5.673, 16.75], [2.17, 0.774, 14.605], [6.133, 8.648, 12.782], [10.05, 3.548, 17.878], [2.294, 9.287, 14.631], [2.819, 5.534, 15.678], [0.708, 2.455, 15.261], [3.085, 3.42, 18.575], [5.632, 6.862, 14.946], [3.011, 4.28, 15.274]]}, "run_times": ["melt and quench of 2 cells with the learned potential PET-MAD, 64 runs (164 atoms): 2,041 to 6,182 s each on 4 vCPUs (AMD EPYC, Intel Xeon).", "r²SCAN relaxation, 128 runs (164 atoms): 115 to 1,090 s each on 16 vCPUs (AMD EPYC, Intel Xeon).", "HSE06 single point, 4 runs (164 atoms): 442 to 849 s each on 16 vCPUs (AMD EPYC, Intel Xeon)."]}